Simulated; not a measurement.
{"formula": "Cs2YbCdBi2", "space_group": "P-4m2", "property": "refractive index and optical absorption", "method": {"name": "r²SCAN+rVV10 by independent particles, moved to HSE06's gap, without excitons, local fields, phonons or spin–orbit coupling", "program": "dft"}, "notes": ["The remaining notes are on the crystal's structure and ground state.", "r²SCAN binds trivalent Yb too weakly, by about 0.6 eV for each Yb atom beyond its usual error, and divalent YbCl₂ by 0.4, in our tests against measurement.", "r²SCAN puts ytterbium's filled 4f states too high, so the real gap may be much wider than r²SCAN's."], "caution": "Some of these results are doubtful; see the notes after them.", "values": {"refractive_index_at_589_nm": null, "onset_of_direct_absorption_at_1_per_μm_eV": null}, "structure": {"cell": {"a": 5.133, "c": 9.095}, "sites": [["Cs", "2g", 0, 0.5, 0.357], ["Yb", "1a", 0, 0, 0], ["Cd", "1b", 0.5, 0.5, 0], ["Bi", "2g", 0, 0.5, 0.8059]], "relaxed_in": "r²SCAN+rVV10", "starting_structure": "a calculated one from the Open Quantum Materials Database"}, "ground_state": {"method": "r²SCAN+rVV10", "program": "dft", "energy_above_hull_meV_per_atom": 0, "magnetic_order": "none"}, "notes_on_the_results": {"notes": ["The unshifted direct gap is under 0.15 eV. The dipoles grow as one over that gap, and a shift doesn't shrink them, so the absorption near the edge can be far too high. So none of the figures in these notes is given as a value.", "Optical spectrum by independent particles, in the DFT code with r²SCAN+rVV10, without excitons, local fields, phonons or spin–orbit coupling. Every transition is moved up by 0.76 eV, which makes the least direct gap 0.86 eV, as in HSE06. The band gap in HSE06 is 0.79 eV, and without phonons nothing is absorbed between the two.", "The transition across r²SCAN+rVV10's least direct gap, at Γ, is weak: its Kane energy 2|p|²/m is 0.01 eV, as a mean over polarisations (0.01 across c and 0.02 along c). That is summed over the 3 transitions within about 0.03 eV of the lowest. The first one at that point whose mean Kane energy is 1 eV or more lies 1.77 eV higher.", "Averaged over polarisations, absorption reaches 1 per μm (10⁴ cm⁻¹) at 0.86 eV, which is 0.07 eV above the band gap of 0.79 eV, and 10 per μm at 1.19 eV. At 589 nm (2.10 eV) it is 8.1 per μm.", "The polarisations' onsets lie close together: their spread, from where one reaches 1 per μm to where all do, is 0.01 eV.", "Up to 8 eV, the mean ε₂, smoothed by 0.1 eV, has peaks of 5.7 at 1.3 eV and 15 at 4.1 eV.", "With the ions held, the mean permittivity is 9.47 in the static limit, for a long-wave index of 3.08 and a birefringence of 0.277. At 589 nm the mean refractive index is 3.12 (3.13 across c and 3.09 along c), with a birefringence of 0.038. That photon's energy lies above the direct gap, so the index there is the real part of a complex one, and can change fast with the wavelength. The mean index rises by 0.5358 from 656 to 486 nm, for an Abbe number of 4.0, which doesn't count, since the crystal absorbs at or near those wavelengths.", "Sunlight (AM1.5G) offers 55.0 mA/cm² above the band gap of 0.79 eV, of which a film 500 nm thick on a mirror, with no reflection at its front, absorbs 50.7 by direct transitions. With only the radiative loss of a perfect absorber with that gap, the film's efficiency would be 23.7%.", "The shift exceeds the gap that it corrects, so the strength of the absorption near the edge is uncertain. With Bi, spin–orbit coupling could lower the edge by anything from almost nothing to about 1.2 eV, and no value from this spectrum is corrected for that. If p, d or f levels of Bi form a band edge, spin–orbit coupling mixes them, which can brighten a weak or forbidden transition, though not one that parity forbids. r²SCAN+rVV10 misplaces the f levels of Yb, so the transitions from or to them are unreliable.", "The remaining notes are on the crystal's structure and ground state.", "Spin–orbit coupling takes the ground state's density of states at the Fermi level from 0.00 to 0.45 per eV per atom."], "on_the_method": {"known_error": "Our tests don't cover a spectrum that fails its checks."}}, "run_times": {"this_property": ["HSE06 single point with band energies, 2 runs (6 atoms, 64 k-points, bands at 3 k-points): 68 s to 1.9 min each on 16 vCPUs.", "r²SCAN+rVV10 single point with independent-particle optics (6 atoms, 294 k-points, 147-point k-mesh for the optics, 92 bands, k·p interpolation between the k-points): 46 s on 4 vCPUs (AMD EPYC).", "r²SCAN+rVV10 single point with independent-particle optics (6 atoms, 294 k-points, 1 k-point for the optics, 14 empty bands): 33 s on 4 vCPUs (AMD EPYC).", "Together these used 55 vCPU-minutes."]}}